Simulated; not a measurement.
{"formula": "Ba3HfSn2O9", "space_group": "P-3m1", "property": "lattice thermal conductivity", "of": {"temperature_K": 300}, "method": {"name": "the phonons' Boltzmann equation with three-phonon, four-phonon and isotope scattering, and wave-like tunnelling between branches, on forces from r²SCAN", "program": "The DFT code, phono3py 4.13 and FourPhonon 1.3, with our own scripts for the force constants", "known_error": "In our test of r²SCAN near 300 K on 44 crystals that are bonded in three dimensions, it lay typically 13% above single crystals' measured values and 50% above polycrystals', and one in ten was off by a factor of 2."}, "notes": ["The crystal is taken as perfectly ordered, and any mixing of its elements on one kind of site, as in a solid solution, would usually lower the conductivity, and greatly if their masses differ widely.", "The conductivity is a mean over directions, for the perfect lattice as it is at 0 K, whether or not that survives to this temperature.", "The force constants were fitted to the forces in 84 randomly displaced supercells, with Born charges found by perturbation theory with r²SCAN.", "The strongest bonds set the cubic forces' share, which says little of a loosely held atom.", "The carriers' medians are weighted by the heat that each mode carries, and that of the free path needn't be the product of the other two. These medians follow whichever modes still carry the heat, so more scattering can raise them.", "Branches are counted from the lowest at each wavevector.", "The phonons' mesh has 567 wavevectors, and a listed mode's share of the heat is that of all its equivalent wavevectors together. The modes nearest Γ also stand for the longer waves that the mesh misses, so their shares, and those of the lowest frequencies, depend on the mesh.", "Tunnelling between branches is in the conductivity, and is left out of the shares of the heat and of the medians.", "An element's sites are numbered in the order in which the structure lists them.", "Wavevectors q are in the reciprocal axes of the conventional cell.", "The values leave out spin–orbit coupling.", "The remaining notes are on the crystal's structure and ground state.", "The gap in r²SCAN is typically 20 to 30% too narrow, by our tests."], "values": {"conductivity_W_per_m_K": 7.2, "conductivity_by_axis_W_per_m_K": {"a": 7.3, "b": 7.3, "c": 7.0}, "isotopically_pure_conductivity_W_per_m_K": 7.3, "conductivity_in_100_nm_grains_W_per_m_K": 4.9, "conductivity_by_axis_within_one_100_nm_grain_W_per_m_K": {"a": 5.0, "b": 5.0, "c": 4.7}, "frequency_below_which_heat_is_carried_in_100_nm_grains_cm-1": {"50%": 105, "90%": 300}, "percent_of_heat_by_the_lowest_three_branches_in_100_nm_grains": 46, "lattice_thermal_diffusivity_mm2_per_s": 3.0, "isochoric_heat_capacity_MJ_per_m3_K": 2.4, "heat_carriers": {"median_free_path_nm": 39, "median_speed_km_per_s": 3.0, "median_lifetime_ps": 11, "percent_of_heat_capacity_that_carries_half_the_heat": 0.88}, "frequency_below_which_heat_is_carried_cm-1": {"50%": 68, "90%": 259}, "percent_of_heat_by_frequency_cm-1": {"0 to 50": 33, "50 to 100": 31, "100 to 150": 14, "150 to 200": 7, "200 to 250": 3, "250 to 300": 4, "300 to 350": 5, "over 350": 2}, "percent_of_heat_by_branch": {"1": 18, "2": 19, "3": 26, "4": 1, "5": 1, "6": 1, "7 to 45": 34}, "modes_that_carry_the_most_heat": [{"branch": 3, "at": "q = (1/9, 0, 0)", "equivalent_wavevectors": 6, "frequency_cm-1": 45, "speed_km_per_s": 6.0, "lifetime_ps": 39, "percent_of_heat": 7.9}, {"branch": 3, "at": "q = (1/9, 0, 1/7)", "equivalent_wavevectors": 6, "frequency_cm-1": 60, "speed_km_per_s": 5.7, "lifetime_ps": 24, "percent_of_heat": 3.8}, {"branch": 2, "at": "q = (1/9, 0, 0)", "equivalent_wavevectors": 6, "frequency_cm-1": 26, "speed_km_per_s": 3.5, "lifetime_ps": 53, "percent_of_heat": 3.7}, {"branch": 3, "at": "q = (0, 0, 1/7)", "equivalent_wavevectors": 2, "frequency_cm-1": 42, "speed_km_per_s": 6.1, "lifetime_ps": 51, "percent_of_heat": 3.5}, {"branch": 1, "at": "q = (1/9, 0, 0)", "equivalent_wavevectors": 6, "frequency_cm-1": 26, "speed_km_per_s": 3.4, "lifetime_ps": 52, "percent_of_heat": 3.4}, {"branch": 3, "at": "q = (0, 1/9, 1/7)", "equivalent_wavevectors": 6, "frequency_cm-1": 60, "speed_km_per_s": 5.6, "lifetime_ps": 22, "percent_of_heat": 3.3}, {"branch": 2, "at": "q = (0, 1/9, 1/7)", "equivalent_wavevectors": 6, "frequency_cm-1": 35, "speed_km_per_s": 3.4, "lifetime_ps": 38, "percent_of_heat": 2.0}, {"branch": 1, "at": "q = (0, 1/9, 1/7)", "equivalent_wavevectors": 6, "frequency_cm-1": 35, "speed_km_per_s": 3.3, "lifetime_ps": 37, "percent_of_heat": 2.0}], "heat_capacity_weighted_anharmonic_linewidth_percent_of_frequency": 1.9, "cubic_forces_at_classical_thermal_displacements_percent_of_harmonic": 14, "four_phonon_percent_of_heat_carrying_phonons_scattering": 10, "tunnelling_percent_of_conductivity": 8}, "structure": {"cell": {"a": 5.862, "c": 7.181}, "sites": [["Ba", "1a", 0, 0, 0], ["Ba", "2d", "1/3", "2/3", 0.3303], ["Hf", "1b", 0, 0, 0.5], ["Sn", "2d", "1/3", "2/3", 0.833], ["O", "3e", 0.5, 0, 0], ["O", "6i", 0.1671, 0.8329, 0.6673]], "relaxed_in": "r²SCAN", "starting_structure": "a calculated one from the Alexandria database"}, "ground_state": {"method": "r²SCAN", "program": "dft", "energy_above_hull_meV_per_atom": 0, "magnetic_order": "none"}, "notes_on_the_results": {"notes": ["The conductivity would be 12% higher without four-phonon scattering, and unchanged in the relaxation-time approximation.", "Our own correction for the longest sound waves, which phono3py's mesh samples poorly, gives 13% of the conductivity.", "The grains' walls are taken to scatter every phonon. The conductivity in grains includes 0.57 W/(m K) of tunnelling, which was calculated again with the walls' scattering added to the modes' widths. The values by axis within one grain include tunnelling.", "Tunnelling isn't calculated again for the mean values without four-phonon scattering and with one isotope of each element, but is held at 0.57 W/(m K).", "By the fitted force constants, the lowest optical mode at Γ is 99 cm⁻¹, moving the atoms mostly along c, with 88% of its kinetic energy on Ba (48% on Ba1 and 39% on Ba2) and 11% on Hf; and the lowest mode of the waves that double the cell, at A, is 69 cm⁻¹, moving the atoms mostly perpendicular to c, with 63% of its kinetic energy on Ba (63% on Ba2) and 24% on Hf. A mode can be low because its atoms are heavy, so these shares needn't show which atom is held most loosely.", "A separate calculation of its harmonic spectrum, by frozen waves, found no imaginary mode at its own wavevectors."]}, "run_times": {"this_property": ["Drawing of randomly displaced supercells: 2 s on 4 vCPUs (AMD EPYC).", "r²SCAN single point, 66 runs: from 9 s (60 atoms, 6 k-points) to 38 s (75 atoms, 2×2×2 k-mesh) on 16 vCPUs (AMD EPYC), summing to 17 min.", "r²SCAN single point, 22 runs: from 19 s (45 atoms, 6 k-points) to 31 s (45 atoms, 2×2×2 k-mesh) on 4 vCPUs (AMD EPYC), summing to 9.0 min.", "r²SCAN DFPT permittivity and Born charges with their ground state (15 atoms, 4×4×4 k-mesh, further k-points of its own for the field's response): 18 s on 16 vCPUs (AMD EPYC).", "phono3py and FourPhonon, phonon Boltzmann transport with three-phonon scattering and randomly sampled four-phonon processes, after a fit of force constants to given forces (15 atoms, 567 three-phonon q-points): 3.9 min on 16 vCPUs (Intel Xeon).", "Together these used 6.2 vCPU-hours."]}}